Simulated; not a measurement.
{"defect": "a dangling bond on N, backed by two Si", "place": "3.4 Å into the amorphous Si₃N₄ from interface 2, GaN(1-100) under Si₃N₄", "stack": "Si₃N₄ on GaN(1-100)", "series": ["the dangling bonds of one stack, in a stack of Si₃N₄ on GaN(1-100)"], "model": "The clean cell has 298 atoms and is 12.7 × 10.4 Å in the plane. It repeats 13 Å of GaN and 11 Å of amorphous Si₃N₄, with no vacuum. In the plane the GaN has r²SCAN's lattice constant (a = 3.184 Å). The film is one small, fully bonded network of about 2.8 g/cm³, which stands in for the glass. 10% of its atoms are H, which its band edges and permittivity leave out. Each face has seven Ga–N and seven N–Si bonds to the film. In r²SCAN the highest filled level, which lies mostly on N in the film, is 0.8 eV over the channel's valence edge. One H bridges Ga and Si. The cell is one of 48 networks that were annealed by switching bonds under a model of springs, with 18 H atoms on chosen sorts of site. The learned potential PET-MAD relaxed the lowest, and r²SCAN chose among eight for a low energy, a clean gap, a small field in the channel and a usual density. The cell was aged until 47 anneals and pushes with PET-MAD proposed nothing that r²SCAN put 0.01 eV lower. r²SCAN then relaxed its atoms and its period. A real interface has many local structures, and this is only one.", "method": "Plane-wave PAW DFT in our DFT code, with waves that fade out about a cutoff of 510 eV and end at 561, the one k-point (¼, ¼, ¼) and 0.01 eV of Gaussian smearing. The meta-GGA r²SCAN and the screened hybrid HSE06 each relaxed all the atoms, at a fixed lattice. The learned potential PET-MAD, which knows no charge, relaxed 11 starts near this site and proposed 2 forms. Rough neutral single points, and then the relaxed states' orbitals, suggested which charges could be stable with the Fermi level between about 0.7 and 4.8 eV on HSE06's scale below. No charge past ±4 was tried, nor past ±2 in a cell that differs from the clean one only by an O atom or an added H. r²SCAN relaxed the likeliest forms, and some that were built by rule, with the charge +1, 0 or −1. HSE06 relaxed the lowest of them and further starts, with the charge +1, 0 or −1. Each charge's lowest state was then solved again, in every functional, with a free spin and a search for lower electronic states. A charge counts only if it stays at the defect. Its periodic images are removed by this study's own solution of Komsa and Pasquarello's model, with a Gaussian charge and a fitted dipole between layers of calculated permittivity, lined up at the far atoms. As a check, HSE06 relaxed each state again in a cell of twice the area, without that search. A layer's band edges are calculated apart, in the same functional on a k-mesh, and lined up by the potential at its inner atoms. They are the bulk material's, and lack a thin layer's confinement, though a monolayer's are those of the lone sheet. A crystal's have r²SCAN's shift from spin–orbit coupling, which nothing else has, and a glass's lie in the tails of its bands. No energy has vibrations or temperature.", "known_errors": "Against 10 measured levels of dangling bonds at Si and SiC under SiO₂, HSE06 was 0.58 eV off on average (28% of the gap). That failed our check, as it did no better between like cases than predicting no change. On Si its +1/0 levels were on average 0.31 eV too low (28%), and its 0/−1 levels 0.13 eV too high (12%). On SiC those of a C adatom over a second-layer C, which may not be the measured centre, were 2.01 eV too high (62%). On the hollow site, which was tried afterwards, its +1/0 level was 0.43 eV too low (13%), and its 0/−1 level 0.92 eV too high (28%). Against 46 measured levels of main-group defects in bulk crystals, placed in the middle of such stacks' channels, HSE06 gave a value for 43, and was 0.13 eV off on average (7% of the gap). That missed our marks, but beat predicting no change between like cases. Against 24 measured levels of transition metals placed likewise, HSE06 was 0.18 eV off on average (13% of the gap). That passed our check. Against 9 measured levels in insulators, which are less surely assigned, HSE06 gave a value for 7, and was 0.54 eV off on average (8% of the insulator's calculated gap), mostly too low. That missed our marks, but beat predicting no change between like cases. Against 36 measured valence offsets at insulators, HSE06 was 0.73 eV off on average (36% of their size), mostly too low. That missed our marks, but beat predicting no change between like cases. HSE06's isotropic hyperfine couplings were a median of 22% from 9 measured ones. That missed our marks, but beat predicting no change between like cases. At the nitride's K centre (a dangling bond on Si with three N behind it), HSE06 had the neutral's spin on that Si, as measured, at 6 of 6 sites, and the measured negative U at 2 of 6 sites (with no value at 1). The mean of its two levels was 1.22 eV too low (27% of the gap). This is no independent check. A 4×4 k-mesh moved r²SCAN's formation energies of seven defects by up to 0.03 eV (about 1%) in a stack on Si that is 12 Å wide, and a Si vacancy's by 0.18 eV (about 5%) in one of 11 Å. The search for forms had one round unless the method says two, and it can miss a lower one, above all in a glass. After one round, a harder search put some charge over 0.1 eV lower in r²SCAN in 18 of 70 random defects, by 0.55 eV on average (19% of those formation energies) and up to 1.3. After two, a third round did so in 8 of 50 others, by 0.47 eV on average (23% of those formation energies) and up to 1.0. A state with fewer than two unpaired electrons had our DFT code's light search for lower electronic states, and its standard one lowered none of 180 such states. In 139 defects, VASP's r²SCAN levels on the same structures differed by 0.02 eV on average (0.8% of the first layer's HSE06 gap).", "notes": ["It was made by taking an H atom off, so its formation energy counts from the passivated site.", "The defect may have further levels in its own layer's wider gap, since a charge whose orbital lies in the bands of GaN can't be kept on it here.", "A level within about 1 eV of an edge of amorphous Si₃N₄ may be that of a carrier which the glass traps by itself, beside the defect.", "In HSE06 the valence band of amorphous Si₃N₄ reaches into the gap of GaN, to 0.95 eV, so a level or a Fermi level under that lies in that band."], "conventions": "Edges, levels and orbitals count from each functional's own valence edge of GaN, where that layer comes nearest to the defect. A formation energy has the Fermi level there, and exchanges atoms with H₂ molecules. Atoms keep their numbers in the clean stack. The near atoms' places count from the defect's centre, with z across the layers. Each is at its periodic image nearest that, so a bond may cross the cell's edge. An IAO charge is an atom's charge in our DFT code's intrinsic atomic orbitals. A distortion includes any shift of whole layers against each other, which so small a cell can exaggerate.", "the_site_in_the_clean_stack_in_HSE06": {"atoms": [{"atom": "H172", "bonds_angstrom": ["N 1.007"], "iao_charge": 0.28}, {"atom": "N171", "bonds_angstrom": ["H 1.007", "Si 1.752", "Si 1.775"], "bond_angles_degrees": [108.6, 115.9, 135.1], "iao_charge": -0.99}]}, "band_edges_eV": {"HSE06": {"GaN": {"valence": 0.0, "conduction": 3.21}, "amorphous Si₃N₄": {"valence": 0.95, "conduction": 5.4}}, "HISS": {"GaN": {"valence": 0.0, "conduction": 4.06}, "amorphous Si₃N₄": {"valence": 0.9, "conduction": 6.17}}, "TASK": {"GaN": {"valence": 0.0, "conduction": 3.11}, "amorphous Si₃N₄": {"valence": 1.03, "conduction": 5.54}}, "r²SCAN": {"GaN": {"valence": 0.0, "conduction": 2.36}, "amorphous Si₃N₄": {"valence": 1.01, "conduction": 4.56}}, "G₀W₀ from HSE06, in the bulk crystal, on HSE06's scale, with no like correction to the defect's levels": {"known_error": "G₀W₀'s edges aren't shown to be better than the hybrids'. It has no vertex terms or vibrations, its gap of Si is 1.41 eV, or 26% over the 1.12 measured at room temperature, and a start from r²SCAN made seven crystals' gaps 6 to 15% narrower.", "GaN": {"valence": -0.8, "conduction": 3.11}}}, "lowest held charges as the Fermi level rises through the gap of GaN": {"HSE06": ["+1", "0", "−1"], "HISS": ["+1", "0", "−1"], "TASK": ["+1", "0", "−1"], "r²SCAN": ["+1", "0", "−1"]}, "charge_transition_levels": [{"charges": "+1/0", "eV": {"HSE06": 2.07, "HISS": 2.34, "TASK": 1.29, "r²SCAN": 1.27}, "against GaN": {"in the gap": ["HSE06", "HISS", "TASK", "r²SCAN"]}, "in_HSE06": {"both_charges_can_be_the_lowest": true, "mass_weighted_distortion_angstrom_root_u": 5.7, "note": "The two charges differ in their bonds, so the distortion and any relaxation energy include that rebonding, which may have a barrier.", "from the edges of GaN, eV": {"over_valence": 2.07, "under_conduction": 1.14}, "from the edges of amorphous Si₃N₄, eV": {"over_valence": 1.12, "under_conduction": 3.33}, "eV in a cell of twice the area": 2.09}}, {"charges": "0/−1", "eV": {"HSE06": 2.29, "HISS": 2.69, "TASK": 1.74, "r²SCAN": 1.75}, "against GaN": {"in the gap": ["HSE06", "HISS", "TASK", "r²SCAN"]}, "in_HSE06": {"both_charges_can_be_the_lowest": true, "mass_weighted_distortion_angstrom_root_u": 3.1, "note": "The two charges differ in their bonds, so the distortion and any relaxation energy include that rebonding, which may have a barrier.", "from the edges of GaN, eV": {"over_valence": 2.29, "under_conduction": 0.92}, "from the edges of amorphous Si₃N₄, eV": {"over_valence": 1.34, "under_conduction": 3.11}, "at the fixed atoms of charge 0": {"vertical_level_eV": 3.44, "relaxation_energy_eV": 1.15}, "at the fixed atoms of charge −1": {"vertical_level_eV": 1.3, "relaxation_energy_eV": 0.99}, "eV in a cell of twice the area": 2.3}}], "U = E(q+1) + E(q−1) − 2E(q), in eV, by q": {"0": {"HSE06": 0.22, "HISS": 0.34, "TASK": 0.46, "r²SCAN": 0.48}}, "charge_states": [{"charge": "+1", "formation_energy_eV": {"HSE06": 0.15, "HISS": 0.05, "r²SCAN": 0.82}, "in_HSE06": {"net_spin_moment_mu_B": 0, "atoms": [{"atom": "N171", "bonds_angstrom": {"N177": 1.494, "Si197": 1.742, "Si204": 1.813}, "bond_angles_degrees": [68.3, 124.0, 164.6], "iao_charge": -0.75, "iao_charge_in_the_clean_stack": -0.99}], "new_bonds_angstrom": {"N171–N177": 1.49, "Si204–N250": 1.97}, "largest_move_of_a_host_atom_angstrom": {"within 5 Å": 0.82, "beyond": 0.16}, "included_correction_for_periodic_images_eV": 0.13, "near_atoms_angstrom": {"N171": [-0.49, 0.72, -0.2], "Si204": [-0.43, -0.05, -1.84], "Si197": [-0.14, 1.25, 1.42], "N177": [-1.09, 1.6, -1.25], "N283": [-0.11, -0.11, 2.48], "N268": [1.17, 0.64, -2.13], "N250": [-1.93, -1.24, -1.38], "N187": [2.75, -0.32, -0.03], "H178": [-2.08, 1.63, -1.01], "N298": [1.47, 1.91, 1.64], "Si201": [2.38, -0.44, -1.66], "Si230": [0.02, -1.81, 2.43], "Si211": [2.68, 0.65, 1.35], "H174": [0.48, -2.87, -1.15], "N258": [-1.4, -2.33, 1.63], "Si224": [-2.09, -2.4, 0.05], "N281": [-1.3, 2.52, 1.75]}}, "change of HSE06's formation energy in a cell of twice the area, eV": -0.02, "higher_forms_without_the_electronic_search": {"r²SCAN": [{"eV_higher": 0.91, "net_spin_moment_mu_B": 0}]}}, {"charge": "0", "formation_energy_eV": {"HSE06": 2.22, "HISS": 2.39, "r²SCAN": 2.09}, "in_HSE06": {"net_spin_moment_mu_B": 1, "atoms": [{"atom": "N171", "bonds_angstrom": {"Si204": 1.765, "Si197": 1.77}, "bond_angles_degrees": [136.9], "iao_charge": -0.81, "iao_charge_in_the_clean_stack": -0.99}], "new_bonds_angstrom": {"Si204–N250": 2.15}, "largest_move_of_a_host_atom_angstrom": {"within 5 Å": 0.31, "beyond": 0.26}, "hirshfeld_spins": {"N171": 0.71}, "hyperfine_couplings_MHz": [{"atom": "N171", "isotope": "N-14", "isotropic": 28.3, "principal_values": [-10.5, -9.5, 105.0]}, {"atom": "Si204", "isotope": "Si-29", "isotropic": 34.7, "principal_values": [32.6, 35.3, 36.1]}, {"atom": "Si197", "isotope": "Si-29", "isotropic": 27.7, "principal_values": [26.3, 27.5, 29.2]}, {"atom": "N268", "isotope": "N-14", "isotropic": 15.6, "principal_values": [10.5, 10.6, 25.5]}], "localised_orbitals": [{"eV": 3.21, "spin": "down", "filling": 0.0, "share_on_the_near_atoms": 0.92, "largest_shares": {"N171": 0.65}}], "included_correction_for_periodic_images_eV": 0.0, "near_atoms_angstrom": {"N171": [0.0, 0.0, 0.0], "Si204": [-0.37, 0.14, -1.72], "Si197": [-0.06, 1.05, 1.43], "N268": [1.27, 0.76, -2.01], "H178": [-1.65, 1.74, -0.76], "N177": [-1.12, 1.73, -1.64], "N283": [-0.14, -0.18, 2.62], "N250": [-2.01, -1.2, -1.34], "N298": [1.51, 1.8, 1.61], "Si201": [2.43, -0.43, -1.63], "N187": [2.98, -0.33, -0.05], "Si230": [0.0, -1.87, 2.44], "H174": [0.45, -2.84, -1.13], "Si211": [2.77, 0.59, 1.34], "N281": [-1.28, 2.36, 1.63], "Si224": [-2.13, -2.38, 0.04], "N258": [-1.42, -2.36, 1.63]}}, "change of HSE06's formation energy in a cell of twice the area, eV": 0.0}, {"charge": "−1", "formation_energy_eV": {"HSE06": 4.51, "HISS": 5.08, "r²SCAN": 3.84}, "in_HSE06": {"net_spin_moment_mu_B": 0, "atoms": [{"atom": "N171", "bonds_angstrom": {"Si204": 1.671, "Si197": 1.682}, "bond_angles_degrees": [130.8], "iao_charge": -1.19, "iao_charge_in_the_clean_stack": -0.99}], "largest_move_of_a_host_atom_angstrom": {"within 5 Å": 0.14, "beyond": 0.03}, "localised_orbitals": [{"eV": 1.37, "spin": "both", "filling": 1.0, "share_on_the_near_atoms": 0.82, "largest_shares": {"N171": 0.48, "N177": 0.15}}, {"eV": 1.62, "spin": "both", "filling": 1.0, "share_on_the_near_atoms": 0.87, "largest_shares": {"N171": 0.52, "N250": 0.08}}], "included_correction_for_periodic_images_eV": 0.11, "near_atoms_angstrom": {"N171": [-0.15, -0.07, -0.02], "Si197": [-0.11, 0.95, 1.32], "Si204": [-0.18, 0.28, -1.65], "H178": [-1.63, 1.73, -0.87], "N283": [-0.15, -0.2, 2.62], "N268": [1.42, 0.83, -2.07], "N177": [-1.04, 1.77, -1.69], "N298": [1.48, 1.77, 1.6], "Si201": [2.48, -0.41, -1.64], "N250": [-2.28, -1.39, -1.38], "N187": [3.0, -0.34, -0.05], "H174": [0.42, -2.79, -1.09], "Si230": [-0.03, -1.88, 2.41], "Si211": [2.73, 0.58, 1.33], "N281": [-1.29, 2.34, 1.62], "Si224": [-2.2, -2.4, 0.05], "N258": [-1.46, -2.42, 1.64]}}, "change of HSE06's formation energy in a cell of twice the area, eV": 0.01}], "agreement_of_the_functionals": {"formation_energies_of_one_sign": "3 of 3"}, "run_times": ["r²SCAN relaxation in our DFT code, 7 runs (297 to 298 atoms): 88 to 581 s each on 16 vCPUs (AMD EPYC, Intel Xeon).", "search of the defect's forms with the learned potential PET-MAD (297 atoms): 242 s on 16 vCPUs (Intel Xeon).", "r²SCAN single point with a search for lower states in our DFT code, 4 runs (297 to 298 atoms): 146 to 320 s each on 16 vCPUs (AMD EPYC, AMD EPYC 9755).", "r²SCAN rough single points on the proposed forms in our DFT code (297 atoms): 107 s on 16 vCPUs (Intel Xeon).", "HSE06 relaxation in our DFT code (298 atoms): 22 s on one H200.", "HSE06 single point with a search for lower states in our DFT code (298 atoms): 43 s on one H200.", "HSE06 relaxation in our DFT code, 6 runs (297 to 595 atoms): 19 to 97 s each on one H100.", "HSE06 single point with a search for lower states in our DFT code, 5 runs (297 atoms): 838 to 3,449 s each on 32 vCPUs (AMD EPYC, Intel Xeon).", "HISS single point with a search for lower states in our DFT code, 3 runs (297 atoms): 818 to 1,318 s each on 32 vCPUs (AMD EPYC).", "HISS single point with a search for lower states in our DFT code (298 atoms): 59 s on one H200.", "TASK single point with a search for lower states in our DFT code, 4 runs (297 to 298 atoms): 153 to 365 s each on 16 vCPUs (AMD EPYC, Intel Xeon).", "HSE06 relaxation in our DFT code (596 atoms): 509 s on 60 vCPUs (AMD EPYC)."]}